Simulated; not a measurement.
{"formula": "NbPt5", "space_group": "Cmmm", "property": "relaxed structure and formation energy", "method": {"name": "r²SCAN", "program": "our DFT code", "known_error": "On alloys and other crystals with few anions or none in our tests, it missed measured formation enthalpies by 0.05 eV per atom and volumes by 1.5% on average. Its competing phases and elements may have used one too. Put on one zero, their energies agreed within 0.13 meV per atom in nine of ten, but about one magnetic run in fifty ended in another state."}, "notes": ["A learned potential took the relaxation's first steps, and DFT finished it. No distortion of lower symmetry was looked for, except any that an order of spins or orbitals brings, so the crystal may be unstable against one.", "The values with spin–orbit coupling rest on a further run, with no atom moved. All the others leave it out. In our tests on six compounds, our DFT code and VASP differed by 0.01 eV per atom on average in the coupling's effect on the formation energy.", "The hull is built from a list of measured and predicted phases of these elements, in the same method. Most of those were relaxed by a learned potential and then loosely by DFT, which in a few left the potential's cell as it was.", "In our tests the cohesive energies of 22 transition metals missed by 0.4 eV per atom on average, and a compound carries its elements' errors in proportion.", "The states at the Fermi level are averaged over about 0.1 eV.", "A label such as Pt1 counts that element's sites, in the structure's order.", "The formation energy is relative to bcc Nb and fcc Pt.", "Our list of phases has no other structure of this formula, so none was compared."], "values": {"formation_energy_eV_per_atom": -0.523, "energy_above_hull_meV_per_atom": 15, "cohesive_energy_eV_per_atom": 6.33, "band_gap_eV": 0.0, "states_at_fermi_level_per_eV_per_atom": 0.75, "unenhanced_sommerfeld_coefficient_mJ_per_K2_per_mol_of_atoms": 1.76, "density_g_per_cm3": 19.0, "volume_Å3_per_atom": 15.56, "magnetic_order": "none", "formation_energy_with_spin_orbit_eV_per_atom": -0.501, "band_gap_with_spin_orbit_eV": 0.0, "states_at_fermi_level_with_spin_orbit_per_eV_per_atom": 0.74, "dimensions_of_bonding": 3, "is_polar": false, "nearest_neighbours_Å": {"Nb–Pt": 2.73, "Pt–Pt": 2.75}, "neighbours": {"Nb": "12 Pt (4 at 2.73, 4 at 2.80 and 4 at 2.81 Å) [cuboctahedron]", "Pt1": "8 Pt (4 at 2.75 and 4 at 2.77 Å) and 4 Nb at 2.81 Å [cuboctahedron]", "Pt2": "2 Nb at 2.73 Å and 10 Pt at 2.75 to 2.92 Å [cuboctahedron]", "Pt3": "10 Pt at 2.77 to 2.89 Å and 2 Nb at 2.80 Å [cuboctahedron]"}, "shortest_distances_of_other_pairs_Å": {"Nb–Nb": 3.93}, "lowest_mixture_of_other_formulas": [{"formula": "NbPt8", "space_group": "I4/mmm", "share_of_atoms": 0.6, "formation_energy_eV_per_atom": -0.415, "structure_is_by_analogy": true}, {"formula": "NbPt3", "space_group": "Pmmn", "share_of_atoms": 0.4, "formation_energy_eV_per_atom": -0.724, "structure_is_from": "the Materials Project"}], "energy_above_that_mixture_meV_per_atom": 15}, "structure": {"cell": {"a": 3.935, "b": 11.855, "c": 4.003}, "sites": [["Nb", "2a", 0, 0, 0], ["Pt", "2c", 0.5, 0, 0.5], ["Pt", "4i", 0, 0.3409, 0], ["Pt", "4j", 0, 0.1647, 0.5]], "relaxed_in": "r²SCAN", "before_relaxation": {"source": "a calculated one from the Alexandria database", "space_group": "Cmmm", "cell": {"a": 3.971, "b": 11.938, "c": 4.033}, "sites": [["Nb", "2a", 0, 0, 0], ["Pt", "2c", 0.5, 0, 0.5], ["Pt", "4i", 0, 0.3406, 0], ["Pt", "4j", 0, 0.1649, 0.5]]}}, "notes_on_the_results": {"notes": ["The relaxed crystal is itself among the listed phases, one from Alexandria.", "No lower state came from starting with parallel or opposed spins."]}, "run_times": {"relaxation_and_ground_state": ["The learned potential PET-MAD, first guess at the structure, which DFT may not use (6 atoms): 12 s on 4 vCPUs (AMD EPYC).", "Our DFT code, r²SCAN single point, 19 runs (6 atoms): from 5 s (324 k-points, light settings) to 16 s (324 k-points, spin-polarised, light settings) on 4 vCPUs (AMD EPYC), summing to 3.0 min.", "Our DFT code, r²SCAN relaxation (6 atoms, 400 k-points, 5 steps): 23 s on 4 vCPUs (AMD EPYC).", "Our DFT code, r²SCAN relaxation (6 atoms, 900 k-points, 4 steps): 10 s on 16 vCPUs (AMD EPYC).", "Our DFT code, r²SCAN single point with band energies (6 atoms, 480 k-points, bands at 358 k-points): 6 s on 16 vCPUs (AMD EPYC).", "Our DFT code, r²SCAN single point with density of states (6 atoms, 300 k-points, 2,400-point k-mesh for the density of states): 13 s on 4 vCPUs (AMD EPYC).", "Our DFT code, r²SCAN+SOC single point with density of states (6 atoms, 300 k-points, 2,400-point k-mesh for the density of states): 21 s on 16 vCPUs (AMD EPYC).", "Together these used 25 vCPU-minutes."]}}